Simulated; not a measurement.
{"formula": "Sc3Os2Al", "space_group": "P4/mmm", "property": "plasma frequency and Fermi velocity", "method": {"name": "r²SCAN", "program": "The DFT code and BoltzTraP2 26.3.1", "known_error": "In our tests on 28 metals, its plasma frequencies missed the measured ones by 13% in the median and were mostly too high, most of all in the magnets Fe and FeSn, at 1.7 and 2.6 times the measured."}, "notes": ["BoltzTraP2 interpolated the bands from 192 irreducible k-points. The sums over the Fermi surface are at 300 K, without spin–orbit coupling. The plasma frequency is Drude's, unscreened. All electrons are taken to have one mean free path λ, which isn't calculated. Correlations that make electrons heavier are left out."], "structure": {"cell": {"a": 3.287, "c": 9.69}, "sites": [["Sc", "1a", 0, 0, 0], ["Sc", "2g", 0, 0, 0.3137], ["Os", "2h", 0.5, 0.5, 0.1672], ["Al", "1d", 0.5, 0.5, 0.5]], "relaxed_in": "r²SCAN", "starting_structure": "a calculated one, made by putting other elements into a structure from the Materials Project or the Crystallography Open Database and relaxing it with the learned potential PET-OMat"}, "values": {"plasma_frequency_eV": 4.64, "rms_fermi_velocity_1e5_m_per_s": 5.58, "resistivity_times_mean_free_path_1e-16_ohm_m2": 13.9, "lowest_plasma_frequency_eV": 3.18, "highest_plasma_frequency_eV": 5.22, "resistivity_times_mean_free_path_along_best_axis_1e-16_ohm_m2": 11.1, "resistivity_times_mean_free_path_along_worst_axis_1e-16_ohm_m2": 27.7}, "ground_state": {"method": "r²SCAN", "program": "dft", "energy_above_hull_meV_per_atom": 30, "magnetic_order": "none"}, "notes_on_the_results": {"notes": ["The plasma frequency is 5.22 eV in the ab plane and 3.18 along c, with a root mean square of 4.64. On their own k-mesh, these sums have 0.46 states per eV and atom at the Fermi level.", "The resistivity times λ is 11.1 × 10⁻¹⁶ Ω m² in the ab plane and 27.7 along c, with a harmonic mean of 13.9."]}, "run_times": {"this_property": ["r²SCAN single point with band energies, 3 runs (6 atoms, 432 k-points): from 6 s (bands at 84 k-points) to 9 s (bands at 320 k-points) on 4 vCPUs (AMD EPYC), summing to 23 s.", "BoltzTraP2, band interpolation and Boltzmann transport, 2 runs (6 atoms, 4 bands): 8 s (84 irreducible k-points) and 9 s (192 irreducible k-points) on 4 vCPUs (AMD EPYC).", "Together these used 2.7 vCPU-minutes."]}}